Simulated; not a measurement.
{"formula": "Cs2Cu3CrF12", "space_group": "R-3m", "property": "magnetic ground state among collinear orders", "method": {"name": "r²SCAN+U (U = 3 eV on Cu and 1 eV on Cr)", "program": "dft", "known_error": "On oxides and halides with a U in our tests, it told rightly whether a magnet has a net moment or is an antiferromagnet in 158 of 184, missed measured ordered moments by 0.3 μB on average, and gave an order to 10 of 11 that really have none. Its competing phases and elements may have used any of our builds. Put on one zero, their energies agreed within 0.13 meV per atom in nine of ten, but about one magnetic run in fifty ended in another state."}, "notes": ["The moments are spins alone, and a site's is that within a sphere whose radius is about 0.4 of its atom's shortest bond.", "A label such as F2 counts that element's sites, in the structure's order.", "In our tests on five chlorides and bromides, the gap in r²SCAN with a U was up to 1.5 eV too narrow. We have tested no fluoride, whose gap may be several eV too narrow."], "caution": "Some of these results are doubtful; see the notes after them.", "structure": {"cell": {"a": 7.053, "c": 19.555}, "sites": [["Cs", "6c", 0, 0, 0.3849], ["Cu", "9d", 0.5, 0, 0.5], ["Cr", "3a", 0, 0, 0], ["F", "18h", 0.1235, 0.8765, 0.9469], ["F", "18h", 0.1305, 0.8695, 0.1889]], "relaxed_in": "r²SCAN+U (U = 3 eV on Cu and 1 eV on Cr)", "starting_structure": "a guess, made by putting other elements into another crystal's structure, and relaxing or resizing it with learned potentials"}, "values": {"magnetic_order": "ferrimagnetic", "kind_of_order_is_decided_in_this_method": true, "net_moment_μB_per_formula_unit": 1.0, "magnetisation_T": 0.041, "site_moments_μB": {"Cu": [0.79, -0.81], "Cr": 1.67, "F2": [0.0, -0.09]}, "list_of_orders": [{"order": "the ground state's order (spins opposed in 2/3 of the Cu–Cu pairs at 3.52 Å, 2/3 of the Cr–Cu pairs at 3.85 Å and 2/3 of the Cu–Cu pairs at 6.10 Å)", "energy_meV_per_magnetic_atom": -16.2}, {"order": "spins opposed in 2/3 of the Cu–Cu pairs at 3.52 Å, 1/3 of the Cr–Cu pairs at 3.85 Å and 2/3 of the Cu–Cu pairs at 6.10 Å", "energy_meV_per_magnetic_atom": -15.6}, {"order": "spins opposed in 2/3 of the Cu–Cu pairs at 3.52 Å, 2/3 of the Cr–Cu pairs at 3.85 Å and 1/3 of the Cu–Cu pairs at 6.10 Å", "energy_meV_per_magnetic_atom": -11.7}, {"order": "Cr opposed to Cu (spins opposed in none of the Cu–Cu pairs at 3.52 Å, all of the Cr–Cu pairs at 3.85 Å and none of the Cu–Cu pairs at 6.10 Å)", "energy_meV_per_magnetic_atom": -3.7}, {"order": "parallel spins", "energy_meV_per_magnetic_atom": 0}]}, "ground_state": {"method": "r²SCAN+U", "program": "dft", "energy_above_hull_meV_per_atom": 0}, "notes_on_the_results": {"notes": ["By their coarse meshes of k-points, the list's energies can be several meV off.", "Spins are opposed in 2/3 of the Cu–Cu pairs at 3.53 Å and in 2/3 of the Cr–Cu pairs at 3.84 Å.", "This is the lowest state found from ten collinear starts. The list's distances and energies, per Cu or Cr atom, are from rougher runs with fewer k-points, on the structure relaxed from parallel spins. With the two compared states relaxed and with the full k-points, this state lies 17.2 meV per Cu or Cr atom below parallel spins. The list leaves out further states, from −10.0 up.", "In its magnetic order, a distortion strains the crystal by up to 0.2% and shifts atoms by up to 0.01 Å, which is averaged out in the structure that is given.", "The electrons with a U may settle in several states, and this is the lowest that a search found in this cell. A run that starts from free atoms' orbitals, with high parallel spins, ends instead in a metal. That lies 3 meV per atom above the lowest state that a search of the orbitals finds, with both on a starting guess that a learned potential had relaxed and DFT hadn't."]}}